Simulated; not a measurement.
{"formula": "Rb2Pu2O5", "space_group": "P4/mmm", "property": "magnetic ground state among collinear orders", "method": {"name": "r²SCAN+U (U = 1 eV on Pu)", "program": "dft", "known_error": "Our tests don't give its error for the magnetic order of a compound of Np or Pu, and it can choose the wrong order, or give one to a crystal that really has none."}, "notes": ["The moments are spins alone, and a site's is that within a sphere whose radius is about 0.4 of its atom's shortest bond.", "A label such as O1 counts that element's sites, in the structure's order.", "The values with spin–orbit coupling rest on a further run, with no atom moved and the spins started along c. All the others leave it out. A small change in an actinide's spin doesn't show that the coupling matters little.", "The moments on plutonium are the spins alone, without the orbital moment, which opposes the spin and is usually as large or larger. The real moments on plutonium, and their order, may be quite different, or they may vanish."], "caution": "Some of these results are doubtful; see the notes after them.", "structure": {"cell": {"a": 4.33, "c": 9.051}, "sites": [["Rb", "1a", 0, 0, 0], ["Rb", "1b", 0, 0, 0.5], ["Pu", "2h", 0.5, 0.5, 0.2373], ["O", "1c", 0.5, 0.5, 0], ["O", "4i", 0, 0.5, 0.2722]], "relaxed_in": "r²SCAN+U (U = 1 eV on Pu)", "starting_structure": "a calculated one from the Materials Project"}, "values": {"magnetic_order": "antiferromagnetic", "kind_of_order_is_decided_in_this_method": true, "net_moment_μB_per_formula_unit": 0.0, "site_moments_μB": {"Pu": [3.47, -3.47], "O1": [0.06, -0.06], "O2": [0.09, -0.09, 0.05, -0.05]}, "with_spin_orbit": {"sizes_of_spin_moments_μB": {"Pu": 3.29}}, "without_it_on_the_same_k_points": {"sizes_of_spin_moments_μB": {"Pu": 3.47}}, "list_of_orders": [{"order": "the ground state's order (spins opposed in none of the Pu–Pu pairs at 4.30 Å, none at 4.35 Å and all at 4.76 Å)", "energy_meV_per_magnetic_atom": -3.9}, {"order": "spins opposed in 1/3 of the Pu–Pu pairs at 4.30 Å, none at 4.35 Å and all at 4.76 Å", "energy_meV_per_magnetic_atom": -1.9}, {"order": "parallel spins", "energy_meV_per_magnetic_atom": 0}, {"order": "spins opposed in 2/3 of the Pu–Pu pairs at 4.30 Å, none at 4.35 Å and all at 4.76 Å", "energy_meV_per_magnetic_atom": 1.8}, {"order": "spins opposed in all of the Pu–Pu pairs at 4.30 Å, all at 4.35 Å and all at 4.76 Å", "energy_meV_per_magnetic_atom": 17.8}]}, "ground_state": {"method": "r²SCAN+U", "program": "dft", "energy_above_hull_meV_per_atom": 122}, "notes_on_the_results": {"notes": ["By their coarse meshes of k-points, the list's energies can be several meV off.", "Spins are parallel out to 4.33 Å, and opposed in all of the Pu–Pu pairs at 4.76 Å and in none at 6.10 Å. The spins form (001) layers 4.3 to 4.8 Å apart, two up and two down. The pairs that O bridges at over 140° are Pu–O–Pu at 4.30 Å (180°) and 4.33 Å (163°), all parallel.", "This is the lowest state found from 16 collinear starts. The list's distances and energies, per Pu, are from rougher runs with fewer k-points, on the structure relaxed from parallel spins. With the two compared states relaxed and with the full k-points, this state lies 4.0 meV per Pu below parallel spins. The list leaves out further states, from +2.2 up.", "An order of the f orbitals strains the crystal by up to 0.6% and shifts atoms by up to 0.06 Å, which is averaged out in the structure that is given. Before that averaging, Pu has 5 O at 2.15 to 2.20 Å.", "The electrons with a U may settle in several states, and this is the lowest that a search found in this cell. The orbitals with a U have less symmetry than the starting structure, and the atoms were free to follow. A run that starts from free atoms' orbitals, with high parallel spins, ends instead in a metal. That lies 69 meV per atom above the lowest state that a search of the orbitals finds, with both on a starting guess that a learned potential had relaxed and DFT hadn't."]}}